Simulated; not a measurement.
{"fragment": "O3", "formula": "O3", "covered_by": "(Cp)*, 3 in the cell, or 1.9 a nm²", "abbreviations": {"Cp": "cyclopentadienyl, C5H5"}, "face": "Rh(111)", "about": "Part of a network of reactions for the thermal atomic layer deposition of Rh on itself. The slab was cut from the crystal at rev-vdW-DF2's lattice (a = 3.811 Å), and is 6.6 Å thick, with its lowest 50% of atoms held. In rev-vdW-DF2's tests of this slab with Cl, CO and an adatom, a finer k-mesh than the energies' moved an energy of adsorption by up to 0.01 eV (0.6%), a wider cell (where the site was the same) by 0.04 eV (2.1%), and more held layers by 0.06 eV (3.0%), where the percentages are of those energies' mean size. The clean slab has no moment in rev-vdW-DF2, but r²SCAN+rVV10 has a magnetic state that is 3 meV an atom lower, which isn't used.", "method": "Plane-wave PAW DFT in our DFT code. rev-vdW-DF2 made the structures and vibrations, from starts that learned potentials proposed, and r²SCAN+rVV10, optB88-vdW and RPBE are single points on those structures. optB88-vdW is close kin to rev-vdW-DF2, so their agreement shows little. RPBE has no dispersion, so it binds large fragments too weakly, to the slab and to each other. A star marks what is adsorbed. Energies are electronic, with no zero-point energy unless they say so. PET-MAD ran with D3 dispersion. The slab is Rh100, with its lowest 50 atoms held, in a cell of 1.57 nm² by 25 Å, with a dipole correction. Its k-mesh is 2×2 shifted for structures and 3×3 for energies, which are extrapolated from a Gaussian smearing of 0.2 eV. Each energy had a search for lower electronic states. rev-vdW-DF2's also tested for a magnet, and the other methods have spin only where it found one. In a bond or a structure the slab's atoms are marked (s) and the layer's (l), and z is from the slab's highest atom under the layer alone. Atoms count as bonded within 1.22 times the sum of their covalent radii plus 0.1 Å, and hollows of different stacking aren't told apart. Wavenumbers are with the slab held still, so by the reduced mass the stretch of a bond to one of its atoms is too low, by up to about half where that atom is much the lighter. The layer is held still too, so the stretch of a heavy atom's bond to one of its light atoms can be several times too low. The layer's copies are spectators, and whatever the equation names is added to them. Every structure has that same count, which stay whole on the slab but are arranged anew, and its energy is taken against the layer alone, as its own search arranged it, which needn't be the lowest way. What is added can squeeze the spectators into the rest of a small cell, which can cost more than on a wide face at this coverage. Only a metal atom that is added, bare or in a complex, may bond to spectators, and not if one of its ligands is their like. Any other bond to one counts as another species, and so as another step. Whether such a layer would form, or last at a process's temperature, isn't tested here.", "the_layer_alone_in_rev-vdW-DF2": {"copies_by_their_bonds": {"C to 1 Rh (×5)": 3}}, "known_errors": ["Against 9 binding energies of H, O and small molecules on Ru, Rh and Ir, derived from measurements, the mean absolute error was 0.33 eV (29% of the mean size) in rev-vdW-DF2, 0.49 (43%) in r²SCAN+rVV10, 0.33 (29%) in optB88-vdW and 0.29 (25%) in RPBE. In rev-vdW-DF2, all of them were too strong. RPBE's error is mostly that of NH₃ and two alkanes, which it binds too weakly or not at all. In rev-vdW-DF2, 7 differences between them of over 0.2 eV (0.61 on average) were 25% off, and 100% had the right sign. So rev-vdW-DF2 missed our pass mark (0.2 eV and 25%, with differences under 50% off and 85% right in sign). Trends between faces are barely tested. No measured case had a halogen, a precursor or a large ligand, or was on Mo or a compound.", "That check is of clean faces. Among spectators only two values were checked, water's binding among O on Ru and CO's barrier to burning among O on Rh (with 0.44 of a layer, against the measured 0.5), and the mean absolute error was 0.18 eV (20% of the mean size) in rev-vdW-DF2, 0.33 (37%) in r²SCAN+rVV10, 0.18 (21%) in optB88-vdW and 0.27 (30%) in RPBE. These are too few for a pass.", "A lower arrangement may exist. A fragment that is no step's reactant has seldom had such a start.", "Of 161 random states and tops on covered faces, a search twice as long from another seed found one lower by over 0.1 eV for 29 (18%), by 1.12 eV at most, and only a higher one for 25. It found one for 1 of the 2 that had none.", "In 14 random cases with no spin in the narrower cells, VASP's r²SCAN+rVV10 gave the saddles' heights over their two ends within 0.008 eV of this program's on average (1.0% of their mean size), and 0.04 eV at worst."], "search": "The learned potential PET-MAD relaxed 56 starts, and then 32 changes to the lowest. The starts brought the free molecule down onto the layer or into a hole in it, or took its poses from the clean face, so a lower form may lie behind a barrier. Some were set aside, as it broke up (35 starts). Another learned potential relaxed the lowest again. DFT relaxed 5 of the proposed structures.", "reaction": "O3(g) → O3*", "its_energy_eV": {"covered": {"rev-vdW-DF2": -0.91, "r²SCAN+rVV10": -0.92, "optB88-vdW": -1.03, "RPBE": -0.55, "range": "0.48 eV, 56% of their mean size (0.12 eV without RPBE)", "signs": "agree"}}, "entrance": "PET-MAD pressed the molecule through the layer onto the slab and lifted it off in several ways, and DFT relaxed only the highest point of the lowest one or two, with the height of its centre held and springs that keep its bonds from stretching far, which can raise it. A point whose layer then moved by over 0.8 Å is passed over, so the easiest way in may be lower. It lay 3.9 Å from the slab, and at -0.81 eV against the free molecule in rev-vdW-DF2. So no clear barrier over the gas was seen, but the potential may hide one further in.", "in_rev-vdW-DF2": {"bonded": "it lies clear of the slab", "bonds_to_the_slab_Å": "none, and the nearest contact is 4.19 Å", "own_bonds_Å": {"O1–O2": 1.34, "O2–O3": 1.31}, "bader_charge_e": -0.53, "bader_charges_e": {"O1": -0.36, "O2": 0.12, "O3": -0.29}, "work_function_eV": {"the_layer_alone": 4.02, "with_it": 4.92}, "moment_of_the_cell_μB": 0.57, "wavenumbers_cm-1": "40 55 70 76 88 147 632 877 1023", "to_the_nearest_spectators_Å": ["O1–H(l) 2.19", "O1–H(l) 2.19", "O1–H(l) 2.31"], "structure_Å": "O1 0.00 0.00 3.74; O2 -0.91 0.10 4.71; O3 -2.14 0.37 4.31; H(l) 1.49 -0.98 2.46; H(l) -0.18 1.77 2.45; H(l) -1.64 -0.97 2.43"}, "notes": ["On the clean face it relaxed to O2* + O*.", "Some of the clean face's values are from a cell of another width."], "doubts": ["Some of these results are doubtful; see the notes after them."], "notes_on_the_results": {"doubts": ["O3* has a moment, but r²SCAN+rVV10 would make the whole slab a magnet. So that method ran without spin, and its energy includes rev-vdW-DF2's change with spin, of -0.07 eV.", "O3* has no bond to the surface, but a Bader charge of -0.53 e in rev-vdW-DF2. The energy of such a transfer of charge depends on the cell's area, and these functionals tend to overstate it.", "In rev-vdW-DF2 4 of 5 starts of O3* didn't stay as they were. The lowest of those became O2* + O*, 4.22 eV below the given state, which may be short-lived.", "On PET-MAD 35 of 56 starts of O3* broke up, so it may split where it reaches the slab, as most of those starts put it in a ready hole in the layer. Its state is only the lowest that stayed whole."]}, "run_times": ["a search for a fragment's layers with the learned potential PET-MAD (160 atoms): 1,438 s on 16 vCPUs (AMD EPYC).", "anneals by molecular dynamics, and relaxations with a learned potential, and not DFT (130 atoms): 100 s on one shared H100.", "relaxations with a learned potential, and not DFT, 2 runs (130 to 133 atoms): 1 to 2 s each on one shared H100.", "rev-vdW-DF2 relaxation of a slab in our DFT code, 14 runs (130 to 133 atoms): 118 to 1,960 s each on 16 vCPUs (AMD EPYC, Intel Xeon).", "rev-vdW-DF2 single point on a slab in our DFT code, with a search for lower electronic states, 8 runs (130 to 133 atoms): 82 to 1,785 s each on 16 vCPUs (AMD EPYC, Intel Xeon).", "a search for a fragment's poses with the learned potential PET-MAD (103 atoms): 1,157 s on 16 vCPUs (AMD EPYC).", "a search for a fragment's poses among spectators with the learned potential PET-MAD (133 atoms): 866 s on 16 vCPUs (AMD EPYC).", "r²SCAN+rVV10 single point on a slab in our DFT code, with a search for lower electronic states, 4 runs (130 to 133 atoms): 287 to 662 s each on 16 vCPUs (AMD EPYC).", "optB88-vdW single point on a slab in our DFT code, with a search for lower electronic states, 2 runs (130 atoms): 89 to 140 s each on 16 vCPUs (AMD EPYC).", "RPBE single point on a slab in our DFT code, with a search for lower electronic states, 2 runs (130 atoms): 79 to 123 s each on 16 vCPUs (AMD EPYC).", "rev-vdW-DF2 relaxation with a molecule's height held in our DFT code, with the learned potential PET-MAD choosing the steps, 2 runs (133 atoms): 675 to 948 s each on 16 vCPUs (Intel Xeon).", "optB88-vdW single point on a slab in our DFT code, with a search for lower electronic states, 2 runs (133 atoms): 325 to 1,107 s each on 32 vCPUs (AMD EPYC, Intel Xeon).", "RPBE single point on a slab in our DFT code, with a search for lower electronic states, 2 runs (133 atoms): 551 to 1,613 s each on 32 vCPUs (Intel Xeon).", "rev-vdW-DF2 force constants of an adsorbate by finite differences in our DFT code (133 atoms): 1,485 s on 16 vCPUs (AMD EPYC).", "rev-vdW-DF2 single point on a slab in our DFT code, with a search for lower electronic states (133 atoms): 540 s on 32 vCPUs (AMD EPYC)."]}